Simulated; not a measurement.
{"formula": "RbDy(SO4)2", "space_group": "Pnna", "property": "orbital make-up of the electronic states", "method": {"name": "r²SCAN, with Löwdin's projections of the states", "program": "our DFT code", "known_error": "In our tests on 61 crystals, our DFT code and VASP agreed within 0.05 eV on a centre and 1 point on a share nine times in ten, but another choice of orbitals often changes a share by 10 to 60% of itself, and typically moves a centre by 0.1 eV, or by 0.3 for an early metal's d and 0.7 for a metal's p."}, "notes": ["Our DFT code projects the states on free atoms' orbitals, made orthogonal by Löwdin's method, and our own script averages over energy, so counts and shares are approximate.", "A shell's centre is the mean energy of the middle 80% of its filled states, over all its element's atoms, and its marks are the means around their 10% and 90% points. Its count includes its share of the bonds, so a formally empty shell has one too.", "What a shell has below the lowest energy that is counted, as in the 2s bands of N, O and F, is left out, so its count can be short.", "Energies are from the valence-band top, and states are counted down to −12 eV, or −17 for Rb 4p. A shell may have gaps between its marks, so its centre is a mean and needn't be a level. Weight in a distant band can pull a mark far out, and the centre too.", "The shares of the highest filled and the lowest empty state are means over any states that are degenerate with them. Those within 0.3 eV can differ, since a flatter band nearby can outweigh that state.", "The rest of the states lies in shells that aren't named, such as most elements' outer s, or in no orbital, as between the atoms. Most metals' empty p shells aren't projected on, so their neighbours' counts and shares take in part of that weight.", "The d shell of Dy is wide enough to take in part of the neighbours' states, so its weight in the filled states can be too high.", "These states are calculated without spin–orbit coupling, which would split Rb 4p.", "The remaining notes are on the crystal's structure and ground state.", "Dy is calculated as trivalent, with its 4f electrons held in the core, so their moment and levels are left out. Its PAW file is pslibrary's, regenerated with an added f projector that was set by agreement with VASP.", "The gap in r²SCAN is usually too narrow, but the 4f levels that are left out, above all Pr's and Tb's, can really lie inside a wide gap, and make the real one narrower still."], "caution": "The crystal's structure or ground state is in some doubt; see the notes after the results.", "structure": {"cell": {"a": 9.452, "b": 13.152, "c": 5.303}, "sites": [["Rb", "4d", 0.0778, 0.25, 0.25], ["Dy", "4c", 0.25, 0, 0.6722], ["S", "8e", 0.086, 0.5845, 0.2645], ["O", "8e", 0.0655, 0.1124, 0.7819], ["O", "8e", 0.1011, 0.0234, 0.3125], ["O", "8e", 0.153, 0.6017, 0.5126], ["O", "8e", 0.1572, 0.6446, 0.0641]], "relaxed_in": "r²SCAN", "starting_structure": "a calculated one from the Materials Project"}, "values": {"filled_shells": {"Rb 4p": {"electrons_per_atom": 6.0, "centre_eV": -7.68, "lower_mark_eV": -7.9, "upper_mark_eV": -7.2}, "Dy 5d": {"electrons_per_atom": 1.1, "centre_eV": -3.83, "lower_mark_eV": -7.4, "upper_mark_eV": -0.7}, "S 3p": {"electrons_per_atom": 1.2, "centre_eV": -5.99, "lower_mark_eV": -6.4, "upper_mark_eV": -4.5}, "O 2p": {"electrons_per_atom": 4.9, "centre_eV": -2.67, "lower_mark_eV": -6.5, "upper_mark_eV": -0.4}}, "shares_within_0.3_eV_of_the_valence_band_top_percent": {"O 2p": 98, "Dy 5d": 1, "the rest": 1}, "shares_within_0.3_eV_of_the_conduction_band_bottom_percent": {"Dy 5d": 84, "O 2p": 6, "S 3p": 3, "the rest": 7}, "shares_of_the_highest_filled_state_percent": {"O 2p": 99, "the rest": 1}, "shares_of_the_lowest_empty_state_percent": {"Dy 5d": 77, "O 2p": 6, "S 3p": 4, "the rest": 13}}, "ground_state": {"method": "r²SCAN", "program": "our DFT code", "energy_above_hull_meV_per_atom": 0, "magnetic_order_without_4f_moments": "none"}, "notes_on_the_results": {"notes": ["The highest energy at which Rb 4p holds most of the states is −7.53 eV, and the next band begins 1.00 eV above that.", "The remaining notes are on the crystal's structure and ground state.", "Learned potentials relaxed some other structures of this formula and put them higher, and DFT didn't calculate them, so one may still be lower."]}, "run_times": {"this_property": ["Our DFT code, r²SCAN single point with density of states (48 atoms, 45 k-points, 330-point k-mesh for the density of states): 1.8 min on 16 vCPUs (AMD EPYC)."]}}